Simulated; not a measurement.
{"material": "amorphous SiO₂/largely crystalline HfO₂ with an oxide layer of 75% Ge and 25% Sr", "family": "dipole layers between amorphous silica and largely crystalline hafnia", "design": {"dopant": "Ge", "codopant": "Sr", "share": 25}, "added_cations_1e14_per_cm2": {"Ge": 5.44, "Sr": 1.81}, "method": "Learned potentials made this structure. NEP89 quenched the two films, and PET-MAD relaxed them, and then, with every mass set to 25 u, melted the middle of the stack at 5000 K, held it at 3200 K for 4.5 ps, cooled it to 1400 K in 9 ps and then to 100 K, and relaxed it. r²SCAN at 500 eV (PAW, Γ point, dipole correction) then relaxed it for up to 12 steps, towards 0.12 eV/Å. Atoms tagged 0 stayed where the potentials put them, and those tagged 2 moved as one body. The undoped stacks' and crystalline oxides' values were calculated beforehand in the DFT code, with the same PAW files. A threshold shift is the vacuum step of a blank, which is the same stack with a layer of HfO₂, less this stack's.", "check_against_measurements": "This method missed its check: for six elements, differences between mean shifts were 0.32 V off, where 0.25 was allowed and predicting no change gives 0.44. That supports a large change's direction, and not its size. The other quantities are unchecked. No measured shift was compared for Ge. Measured with Sr alone, in other stacks: the most negative of five caps of unknown dose (Kirsch et al., Applied Physics Letters, 2008), whose shifts were 0.25 to 0.6 V in size (Sivasubramani et al., VLSI Symposium 2007).", "limits": "There is no silicon channel, gate metal or fixed charge, and the layer was put at the interface by hand. The potentials have no explicit long-range electrostatics. PET-MAD's energies favour large dipoles more than r²SCAN's do, so it probably exaggerates differences between layers. The slab's free faces can set its gap. The melt's height is fixed by an assumed volume for each oxide, which the added thickness mostly repeats.", "note": "This is one small glass. Its step scatters from glass to glass by 0.6 to 1.2 V, depending on the layer, so only the mean of many is a prediction. A state's shares are as the DFT code divides it among the atoms, and another division would give other shares.", "zero_of_the_shifts": "The blank only adds HfO₂ to HfO₂, which should shift nothing, yet its vacuum step lies 0.26 ± 0.05 V from that of the stack with no layer, for an unknown cause. So the zero of these shifts is unsure by about that much, and those from the blank were mostly more negative than the measured ones.", "threshold_shift_of_all_cells_V": {"mean": -0.5, "standard_error": 0.07, "cells": 128, "mean_from_the_stack_with_no_layer": -0.235}, "r2SCAN": {"vacuum_step_hafnia_less_silica_eV": -0.592, "slab_gap_eV": 4.093, "highest_filled_state_shares": {"O": 0.93, "Si": 0.0, "Hf": 0.06, "Ge": 0.0, "Sr": 0.0}, "lowest_empty_state_shares": {"O": 0.63, "Si": 0.08, "Hf": 0.06, "Ge": 0.21, "Sr": 0.02}, "threshold_shift_V": -1.035, "largest_force_left_eV_per_angstrom": 0.054, "dopants": {"Ge": {"effective_coordination_number": 3.92, "oxygen_bond_angstrom": 1.751, "share_of_its_oxygens_on_Si": 0.24, "share_of_its_oxygens_on_Hf": 0.57}, "Sr": {"effective_coordination_number": 4.82, "oxygen_bond_angstrom": 2.455, "share_of_its_oxygens_on_Si": 0.18, "share_of_its_oxygens_on_Hf": 0.55}}, "Si_O_Si_bridges": 45, "oxygens_on_one_Si": 6, "O_O_bonds": 0}, "structure_from_the_learned_potentials": {"cell_angstrom": [10.5, 10.5, 29.0], "elements": "O O O Si O Si Si Si O O O O O O Si O Si Si O O O O O O Si O Si O O Si Si Si O Si O O O Si Si O O O O O O O O Si O O O Si O Si O O O O O O Si O Si O Si O Si O Si O Si O O O O O O O Hf O O O O O O Hf Hf Hf O Hf O Hf O O Hf O O O O O O O O O O Hf O O Hf O O O O Hf O Hf Hf O O O O Hf O Hf O O Hf O O O Hf Hf O O Hf Hf Hf Hf O Hf Hf O O Hf O O Ge O Ge O O Ge O Sr O O O O Ge O Ge Sr O O O Ge", "tags": "1010001111111110011110001100010101011111001110111010111000000010011100001121121121221222111112221212112112221122111122222121122111112122222122211111111111111111111111", "positions_angstrom": [[4.791, 8.078, 11.621], [4.009, 0.845, 5.685], [1.817, 1.614, 11.801], [4.506, 9.771, 5.8], [3.148, 3.468, 6.152], [2.521, 4.906, 6.749], [3.248, 4.866, 9.67], [9.176, 2.976, 9.196], [10.024, 0.127, 13.305], [7.977, 5.387, 13.23], [10.016, 2.62, 12.659], [8.747, 9.156, 9.895], [1.711, 5.348, 9.93], [7.789, 7.382, 11.408], [9.03, 1.41, 13.072], [4.399, 2.02, 8.045], [7.486, 9.611, 5.992], [4.296, 1.993, 9.625], [4.285, 0.277, 12.134], [3.309, 0.734, 9.906], [6.799, 9.541, 12.261], [7.993, 0.663, 5.85], [10.472, 0.589, 6.235], [8.596, 8.468, 5.577], [5.188, 9.461, 12.487], [9.911, 5.772, 11.383], [9.773, 7.464, 6.133], [3.448, 8.718, 5.089], [9.188, 4.302, 8.263], [2.826, 0.428, 11.414], [3.411, 1.947, 6.748], [8.781, 6.47, 12.346], [0.634, 7.739, 5.244], [0.709, 2.773, 11.613], [2.069, 1.305, 7.406], [2.076, 9.505, 11.602], [1.841, 6.895, 11.947], [7.454, 8.911, 10.864], [1.009, 5.565, 11.372], [7.919, 3.226, 10.165], [2.666, 6.396, 6.041], [0.243, 10.16, 8.63], [0.525, 7.989, 10.084], [3.545, 3.351, 10.119], [1.389, 4.181, 12.107], [9.349, 5.873, 6.06], [6.214, 9.486, 9.876], [1.934, 8.115, 10.809], [3.144, 7.947, 9.73], [8.902, 1.745, 8.129], [5.75, 1.808, 10.289], [9.834, 4.478, 6.774], [4.383, 5.766, 10.42], [6.972, 2.398, 11.177], [0.046, 2.789, 10.1], [1.863, 9.152, 6.929], [10.144, 7.732, 7.71], [6.03, 9.548, 5.219], [9.42, 3.087, 5.969], [0.948, 4.583, 6.923], [9.185, 1.55, 6.528], [3.348, 5.159, 8.106], [4.616, 7.331, 10.111], [7.209, 9.273, 7.554], [2.166, 7.961, 5.815], [7.966, 1.265, 11.822], [10.073, 8.743, 9.029], [6.292, 3.324, 12.294], [1.078, 0.036, 7.29], [4.611, 9.432, 7.398], [5.838, 8.989, 8.352], [5.655, 7.423, 8.741], [6.126, 7.738, 16.512], [3.467, 9.116, 19.047], [1.611, 4.251, 23.859], [5.256, 2.45, 18.204], [8.351, 9.26, 17.832], [4.05, 0.742, 23.908], [9.563, 0.783, 17.85], [0.158, 2.335, 18.174], [1.646, 2.504, 21.902], [7.782, 1.896, 17.471], [1.61, 0.751, 23.855], [6.862, 7.745, 23.859], [0.422, 0.723, 20.351], [5.487, 4.245, 22.385], [0.239, 4.247, 22.383], [8.156, 5.994, 23.483], [0.383, 4.331, 20.3], [7.023, 2.384, 19.582], [6.984, 10.38, 15.537], [1.723, 5.787, 19.845], [5.206, 5.738, 13.619], [4.052, 4.244, 23.909], [5.487, 0.743, 22.386], [9.3, 0.747, 23.911], [3.124, 4.567, 16.93], [1.648, 9.495, 21.901], [9.52, 7.497, 16.237], [9.303, 4.246, 23.909], [5.912, 9.593, 18.221], [0.748, 7.695, 20.141], [9.619, 2.498, 22.093], [2.674, 1.051, 19.326], [8.492, 7.864, 20.028], [8.154, 9.494, 23.485], [9.624, 9.499, 22.095], [4.37, 2.494, 22.096], [7.257, 9.435, 19.866], [5.864, 5.752, 18.148], [6.897, 5.996, 21.9], [9.622, 5.996, 22.09], [1.177, 8.76, 14.674], [4.405, 4.331, 18.555], [5.849, 7.726, 20.087], [6.823, 1.936, 15.649], [8.152, 2.496, 23.486], [4.372, 9.493, 22.093], [6.898, 9.49, 21.902], [6.862, 4.248, 23.856], [1.612, 7.744, 23.853], [4.386, 0.539, 18.53], [1.648, 5.992, 21.897], [9.776, 7.684, 18.388], [8.065, 3.999, 19.745], [4.372, 5.993, 22.093], [0.236, 0.749, 22.386], [5.667, 0.69, 20.224], [4.657, 9.307, 14.049], [5.61, 4.232, 20.254], [1.653, 9.664, 19.767], [1.264, 2.532, 19.757], [9.304, 7.744, 23.906], [8.266, 0.716, 19.682], [0.239, 7.745, 22.381], [5.49, 7.743, 22.386], [2.903, 5.993, 23.481], [2.902, 2.495, 23.484], [4.052, 7.743, 23.91], [7.244, 5.822, 19.744], [2.904, 9.492, 23.483], [6.896, 2.494, 21.903], [6.859, 0.744, 23.856], [4.716, 7.644, 18.222], [0.332, 9.553, 18.3], [1.308, 6.12, 15.145], [6.397, 4.564, 13.506], [3.542, 6.277, 19.171], [3.962, 0.31, 14.94], [6.647, 3.904, 15.132], [8.257, 1.895, 14.363], [6.938, 9.228, 16.747], [10.313, 0.5, 16.023], [3.488, 7.114, 14.04], [5.026, 1.642, 14.742], [8.564, 6.117, 18.257], [3.924, 0.03, 16.649], [0.967, 6.29, 17.968], [0.087, 7.417, 14.901], [9.634, 7.339, 13.432], [2.206, 6.012, 16.716], [7.572, 5.866, 16.148], [3.392, 7.3, 16.618], [2.763, 3.923, 19.621], [2.313, 0.616, 14.346], [0.688, 10.464, 14.648]]}, "structure_after_r2SCAN": {"cell_angstrom": [10.5, 10.5, 29.0], "elements": "O O O Si O Si Si Si O O O O O O Si O Si Si O O O O O O Si O Si O O Si Si Si O Si O O O Si Si O O O O O O O O Si O O O Si O Si O O O O O O Si O Si O Si O Si O Si O Si O O O O O O O Hf O O O O O O Hf Hf Hf O Hf O Hf O O Hf O O O O O O O O O O Hf O O Hf O O O O Hf O Hf Hf O O O O Hf O Hf O O Hf O O O Hf Hf O O Hf Hf Hf Hf O Hf Hf O O Hf O O Ge O Ge O O Ge O Sr O O O O Ge O Ge Sr O O O Ge", "tags": "1010001111111110011110001100010101011111001110111010111000000010011100001121121121221222111112221212112112221122111122222121122111112122222122211111111111111111111111", "positions_angstrom": [[4.781, 7.959, 11.554], [4.009, 0.845, 5.685], [1.807, 1.526, 11.768], [4.506, 9.771, 5.8], [3.148, 3.468, 6.152], [2.521, 4.906, 6.749], [3.261, 4.771, 9.66], [9.161, 2.97, 9.198], [9.991, -0.217, 13.1], [7.83, 5.12, 12.979], [9.962, 2.344, 12.682], [8.74, 9.107, 9.911], [1.713, 5.184, 9.943], [7.714, 7.27, 11.307], [8.99, 1.062, 12.908], [4.399, 2.02, 8.045], [7.486, 9.611, 5.992], [4.29, 1.897, 9.613], [4.27, 0.164, 12.113], [3.297, 0.644, 9.883], [6.748, 9.407, 12.278], [7.993, 0.663, 5.85], [10.472, 0.589, 6.235], [8.596, 8.468, 5.577], [5.128, 9.311, 12.458], [9.847, 5.648, 11.259], [9.773, 7.464, 6.133], [3.448, 8.718, 5.089], [9.188, 4.302, 8.263], [2.81, 0.33, 11.394], [3.411, 1.947, 6.748], [8.655, 6.272, 12.21], [0.634, 7.739, 5.244], [0.643, 2.641, 11.644], [2.069, 1.305, 7.406], [2.078, 9.398, 11.566], [1.777, 6.768, 11.914], [7.427, 8.839, 10.856], [0.946, 5.432, 11.345], [7.882, 3.18, 10.152], [2.666, 6.396, 6.041], [0.243, 10.16, 8.63], [0.505, 7.933, 10.058], [3.574, 3.263, 10.129], [1.25, 4.072, 12.156], [9.349, 5.873, 6.06], [6.222, 9.469, 9.872], [1.907, 8.001, 10.797], [3.102, 7.811, 9.7], [8.902, 1.745, 8.129], [5.779, 1.63, 10.143], [9.834, 4.478, 6.774], [4.41, 5.67, 10.381], [6.994, 2.172, 11.053], [0.002, 2.738, 10.121], [1.863, 9.152, 6.929], [10.144, 7.732, 7.71], [6.03, 9.548, 5.219], [9.42, 3.087, 5.969], [0.948, 4.583, 6.923], [9.185, 1.55, 6.528], [3.348, 5.159, 8.106], [4.596, 7.238, 10.062], [7.209, 9.273, 7.554], [2.166, 7.961, 5.815], [8.044, 1.01, 11.548], [10.067, 8.735, 9.035], [6.241, 2.918, 12.249], [1.078, 0.036, 7.29], [4.611, 9.432, 7.398], [5.838, 8.989, 8.352], [5.655, 7.423, 8.741], [5.779, 7.246, 16.308], [3.184, 8.518, 18.919], [1.305, 3.615, 23.716], [4.988, 1.847, 18.086], [8.043, 8.65, 17.681], [3.744, 0.106, 23.766], [9.307, 0.177, 17.745], [-0.072, 1.71, 18.009], [1.34, 1.868, 21.759], [7.565, 1.376, 17.349], [1.304, 0.114, 23.712], [6.556, 7.109, 23.717], [0.096, 0.096, 20.189], [5.181, 3.609, 22.243], [-0.067, 3.611, 22.24], [7.85, 5.358, 23.34], [0.106, 3.699, 20.159], [6.732, 1.788, 19.454], [6.706, 9.926, 15.455], [1.45, 5.146, 19.699], [5.092, 5.337, 13.578], [3.746, 3.608, 23.767], [5.181, 0.107, 22.244], [8.994, 0.11, 23.768], [2.906, 4.01, 16.728], [1.342, 8.859, 21.758], [9.356, 6.964, 16.129], [8.997, 3.61, 23.766], [5.612, 9.009, 18.103], [0.459, 7.061, 19.985], [9.313, 1.862, 21.95], [2.386, 0.415, 19.258], [8.212, 7.267, 19.896], [7.848, 8.857, 23.342], [9.318, 8.863, 21.953], [4.064, 1.857, 21.953], [6.969, 8.823, 19.734], [5.605, 5.179, 17.987], [6.591, 5.36, 21.757], [9.316, 5.36, 21.947], [1.044, 8.355, 14.606], [4.14, 3.739, 18.386], [5.562, 7.114, 19.951], [6.697, 1.485, 15.511], [7.846, 1.859, 23.343], [4.066, 8.856, 21.95], [6.592, 8.854, 21.76], [6.556, 3.612, 23.713], [1.306, 7.108, 23.71], [4.097, -0.042, 18.439], [1.342, 5.356, 21.754], [9.521, 7.077, 18.268], [7.774, 3.398, 19.633], [4.066, 5.357, 21.95], [-0.07, 0.113, 22.243], [5.377, 0.079, 20.102], [4.484, 9.055, 13.954], [5.311, 3.625, 20.1], [1.365, 9.047, 19.637], [0.98, 1.908, 19.623], [8.998, 7.108, 23.763], [7.961, 0.103, 19.53], [-0.067, 7.109, 22.238], [5.184, 7.107, 22.243], [2.597, 5.357, 23.339], [2.596, 1.859, 23.342], [3.746, 7.107, 23.767], [6.961, 5.219, 19.605], [2.598, 8.856, 23.341], [6.59, 1.858, 21.76], [6.553, 0.108, 23.713], [4.427, 7.056, 18.106], [0.056, 8.941, 18.156], [1.123, 5.672, 14.954], [6.323, 4.215, 13.387], [3.276, 5.654, 19.048], [3.75, -0.009, 14.894], [6.65, 3.468, 14.961], [8.079, 1.336, 14.164], [6.615, 8.721, 16.613], [10.029, -0.063, 15.883], [3.448, 6.811, 14.075], [4.818, 1.328, 14.777], [8.31, 5.51, 18.134], [3.643, -0.483, 16.544], [0.709, 5.649, 17.817], [-0.061, 7.01, 14.805], [9.456, 7.093, 13.361], [1.939, 5.426, 16.547], [7.333, 5.446, 16.034], [3.091, 6.751, 16.545], [2.469, 3.291, 19.395], [2.111, 0.298, 14.285], [0.522, 10.05, 14.538]]}, "run_times": ["melt and quench of 2 cells with the learned potential PET-MAD, 64 runs (166 atoms): 2,012 to 7,295 s each on 4 vCPUs (AMD EPYC, Intel Xeon).", "r²SCAN relaxation, 128 runs (166 atoms): 103 to 1,021 s each on 16 vCPUs (AMD EPYC, Intel Xeon).", "HSE06 single point, 4 runs (166 atoms): 735 to 802 s each on 16 vCPUs (AMD EPYC, Intel Xeon)."]}